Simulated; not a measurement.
{"formula": "La2NiCu3Ga4", "space_group": "P-4m2", "property": "orbital make-up of the electronic states", "method": {"name": "r²SCAN, with Löwdin's projections of the states", "program": "our DFT code", "known_error": "In our tests on 61 crystals, our DFT code and VASP agreed within 0.05 eV on a centre and 1 point on a share nine times in ten, but another choice of orbitals often changes a share by 10 to 60% of itself, and typically moves a centre by 0.1 eV, or by 0.3 for an early metal's d and 0.7 for a metal's p."}, "notes": ["Our DFT code projects the states on free atoms' orbitals, made orthogonal by Löwdin's method, and our own script averages over energy, so counts and shares are approximate.", "A shell's centre is the mean energy of the middle 80% of its filled states, over all its element's atoms, and its marks are the means around their 10% and 90% points. Its count includes its share of the bonds, so a formally empty shell has one too.", "Energies are from the Fermi level, and states are counted down to −12 eV, or −17 for La 5d, Ga 4s and Ga 4p. A shell may have gaps between its marks, so its centre is a mean and needn't be a level. Weight in a distant band can pull a mark far out, and the centre too.", "Densities of states are of both spins, and are converged to about 5%, except beside narrow peaks and in dips. Those at the Fermi level are averaged over about 0.1 eV, so beside a steep edge they take in its tail.", "The rest of the states lies in shells that aren't named, such as most elements' outer s, or in no orbital, as between the atoms. Most metals' empty p shells aren't projected on, so their neighbours' counts and shares take in part of that weight.", "The d shell of La is wide enough to take in part of the neighbours' states, so its weight in the filled states and at the Fermi level can be too high.", "The f shell of La is empty in the free atom, so its count is mixed in from other states, and its weight in the filled states and at the Fermi level depends much on the projection."], "values": {"filled_shells": {"La 5d": {"electrons_per_atom": 2.2, "centre_eV": -2.42, "lower_mark_eV": -6.8, "upper_mark_eV": -0.2}, "La 4f": {"electrons_per_atom": 0.2, "centre_eV": -1.71, "lower_mark_eV": -4.5, "upper_mark_eV": -0.2}, "Ni 3d": {"electrons_per_atom": 8.9, "centre_eV": -1.7, "lower_mark_eV": -2.6, "upper_mark_eV": -0.8}, "Cu 3d": {"electrons_per_atom": 9.7, "centre_eV": -3.33, "lower_mark_eV": -3.9, "upper_mark_eV": -2.5}, "Ga 4s": {"electrons_per_atom": 1.2, "centre_eV": -6.37, "lower_mark_eV": -8.5, "upper_mark_eV": -2.0}, "Ga 4p": {"electrons_per_atom": 2.4, "centre_eV": -2.54, "lower_mark_eV": -6.5, "upper_mark_eV": -0.4}}, "states_at_the_fermi_level_per_eV_per_atom": 0.72, "mean_states_per_eV_per_atom_in_ranges_from_the_fermi_level": {"−1.5 to 0 eV": 0.68, "−0.3 to 0 eV": 0.67, "0 to 0.3 eV": 0.62, "0 to 1.5 eV": 0.42}, "shares_at_the_fermi_level_percent": {"Ga 4p": 38, "La 5d": 32, "Ni 3d": 12, "Cu 3d": 7, "Ga 4s": 3, "La 4f": 2, "the rest": 7}, "states_at_the_fermi_level_per_eV_per_atom_of_its_element": {"La 5d": 1.14, "La 4f": 0.088, "Ni 3d": 0.84, "Cu 3d": 0.16, "Ga 4s": 0.047, "Ga 4p": 0.69}}, "structure": {"cell": {"a": 4.268, "c": 9.937}, "sites": [["La", "2g", 0, 0.5, 0.2449], ["Ni", "1a", 0, 0, 0], ["Cu", "1b", 0.5, 0.5, 0], ["Cu", "2g", 0, 0.5, 0.6314], ["Ga", "1c", 0.5, 0.5, 0.5], ["Ga", "1d", 0, 0, 0.5], ["Ga", "2g", 0, 0.5, 0.8818]], "relaxed_in": "r²SCAN", "starting_structure": "a calculated one from the Alexandria database"}, "ground_state": {"method": "r²SCAN", "program": "our DFT code", "energy_above_hull_meV_per_atom": 28, "magnetic_order": "none"}, "notes_on_the_results": {"notes": ["Within 1.5 eV of the Fermi level the density of states, per eV and atom and averaged over about 0.1 eV, is highest (0.81) at −1.35 eV. Within 1.5 eV of the Fermi level it is lowest (0.22) at the upper end of that range."]}, "run_times": {"this_property": ["Our DFT code, r²SCAN single point with density of states (10 atoms, 256 k-points, 1,575-point k-mesh for the density of states): 35 s on 16 vCPUs (AMD EPYC)."]}}